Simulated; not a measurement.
{"material": "amorphous Ta₀.₉Sc₀.₁O₂.₄ on GaN", "family": "amorphous insulators on GaN and silicon carbide", "design": {"channel": "GaN", "host": "Ta", "guest": "Sc", "share": 0.1, "nitrogen": 0}, "what": "band alignment of amorphous Ta₀.₉Sc₀.₁O₂.₄ on GaN(0001)", "method": "The line-up is the mean of 10 stacks in r²SCAN, and the insulator's edges are the median of 6 vibrating cells in dielectric-dependent PBE0. All were quenched with the learned potential PET-MAD. The channel's edges are HSE06's, with spin–orbit coupling. The code is our DFT code, but for the channel's lattice and spin–orbit shift and the permittivity, which are VASP's. The interfaces are abrupt, with no interlayer. A stack has a gap if r²SCAN gives it over 0.3 eV at its one k-point. The others are averaged in, and the barriers are unsound if they are the majority. The optical permittivity is from r²SCAN in VASP.", "check_against_measurements": {"summary": "Barriers for holes were compared with 18 photoemission values from three groups, mostly of simple oxides on GaN. A change of insulator within one group's values was 0.63 eV off, against 1.03 eV for predicting no change, but among the metal oxides alone it was hardly better than predicting no change. Barriers for electrons failed the same check (1.6 eV off, no better than no change), and oxynitrides, the interface's own dipole and the other properties are unchecked.", "properties": {"barrier for holes": {"bar": "missed, with an error in a change of 0.63 eV, where 0.5 was allowed and predicting no change gives 1.03", "least_change_taken_as_resolved": "0.65 eV"}}, "failed": {"barrier for electrons": "an error in a change of 1.63 eV, against a bar of 0.50 and 1.60 for predicting no change"}}, "known_limit": "Against 12 measured cases on GaN and SiC, ten of this method's conduction edges were within about 0.8 eV, as often high as low. MgO's was about 3 eV too low, and that of an oxide of Al and Ti 1.5 eV too high. So a change in the barrier for electrons between insulators was no better than predicting none.", "caveats": ["By our own rule, a cell is partly crystallised if its cations' strongest Bragg peak is over half a perfect crystal's. Glassy ones have 0.15 to 0.4 of it, and some lie between.", "The hybrid's gaps of these glasses can miss those of real films by about 2 eV either way. Silica's is 9.9 eV against a measured 8.9 (Afanas'ev and Stesmans, 2000), and MgO's barriers on GaN are 2.3 eV for holes and 0.1 for electrons, against a measured 1.2 and 2.8 (Supardan and colleagues, 2019)."], "against_photoemission": "This very pair wasn't compared. In the check's Ta₂O₅ on GaN, the insulator's conduction edge over the channel's valence edge is 0.78 eV above one group's measured value, and the barrier for holes is 0.44 eV above one group's measured value. This design may miss by another amount.", "percent_of_stacks_with_a_gap": 100.0, "channel_gap_ev": 3.154, "values": {"electron_barrier_ev": 1.258, "hole_barrier_ev": 1.161, "insulator_gap_ev": 5.573, "density_g_cm3": 6.589, "optical_permittivity": 3.896}, "standard_errors_of_sampling": {"electron_barrier_ev": 0.104, "hole_barrier_ev": 0.102, "insulator_gap_ev": 0.11, "density_g_cm3": 0.109, "optical_permittivity": 0.059}, "partly_crystallised_but_counted_with_the_rest": {"stacks": "0 of 10", "cells_of_the_glass": "0 of 6"}, "definitions": "The barrier for holes is the channel's valence edge less the insulator's, and that for electrons is the insulator's conduction edge less the channel's. By our own rule, the glass's valence edge passes over one filled level for every 20 anions, which in oxides usually puts it 0.2 to 0.7 eV under the highest, and with nitrogen can put it further. Its conduction edge passes over up to as many empty levels that are spread over fewer than ten atoms.", "run_times": ["r²SCAN and HSE06 on the channel's crystal in our DFT code (4 atoms): 11 s on 16 vCPUs (Intel Xeon).", "melt, quench and vibrations of the glass with PET-MAD, 6 runs (102 atoms): 1,667 to 2,326 s each on 4 vCPUs (AMD EPYC).", "r²SCAN relaxation of the glass in our DFT code, 6 runs (102 atoms): 134 to 610 s each on 16 vCPUs (AMD EPYC, Intel Xeon).", "levels of the glass in our DFT code, once with HSE06 and twice with dielectric-dependent PBE0, 6 runs (102 atoms): 219 to 523 s each on 16 vCPUs (AMD EPYC, Intel Xeon).", "melt and quench of the insulator on the channel with PET-MAD, 10 runs (279 atoms): 696 to 2,383 s each on 16 vCPUs (AMD EPYC, Intel Xeon).", "r²SCAN relaxation of the stack in our DFT code, 10 runs (369 atoms): 390 to 768 s each on 16 vCPUs (AMD EPYC, Intel Xeon)."]}